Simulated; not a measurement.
{"formula": "Cs3Cu2I5", "space_group": "Pnma", "property": "relaxed structure and ground state", "method": {"name": "rev-vdW-DF2", "program": "VASP 6.6.1", "in_general": "The crystal is relaxed with density functional theory in VASP, a plane-wave PAW code, using rev-vdW-DF2, a nonlocal van der Waals functional, with spin. DFT starts from a learned potential's guess (PET-MAD or PET-OMat) where that lies near the starting structure, and from the starting structure too where the guess goes far. A few collinear magnetic orders are tried wherever a moment survives, and the relaxation keeps the starting symmetry unless such an order lowers it. All this is at 0 K, for perfectly ordered crystals, without zero-point energy, spin–orbit coupling or a Hubbard U. VASP gives the energies, forces and stresses, and our own optimiser moves the atoms and the cell, with the stress corrected for the finite cutoff.", "caveats": ["Spin–orbit coupling, which is left out, may narrow this gap. In our tests on 207 iodides, pooled over methods from PBE and r²SCAN to hybrids and G₀W₀, it took 0.2 eV off the gap in the median, and up to 0.5."]}, "structure": {"cell": {"a": 10.117, "b": 11.589, "c": 14.184}, "sites": [["Cs", "4c", 0.0865, 0.25, 0.0504], ["Cs", "8d", 0.0519, 0.5113, 0.3222], ["Cu", "4c", 0.2099, 0.25, 0.4529], ["Cu", "4c", 0.2408, 0.25, 0.6269], ["I", "4c", 0.1592, 0.25, 0.7947], ["I", "4c", 0.2965, 0.25, 0.2827], ["I", "4c", 0.4597, 0.25, 0.0113], ["I", "8d", 0.1938, 0.5575, 0.0496]], "relaxed_in": "rev-vdW-DF2", "starting_structure": "a measured one from the Crystallography Open Database", "before_relaxation": {"space_group": "Pnma", "cell": {"a": 10.174, "b": 11.653, "c": 14.362}, "sites": [["Cs", "4c", 0.0948, 0.25, 0.0506], ["Cs", "8d", 0.0524, 0.5103, 0.3217], ["Cu", "4c", 0.2125, 0.25, 0.4527], ["Cu", "4c", 0.2409, 0.25, 0.6299], ["I", "4c", 0.1574, 0.25, 0.7931], ["I", "4c", 0.3012, 0.25, 0.2837], ["I", "4c", 0.4682, 0.25, 0.0108], ["I", "8d", 0.1918, 0.5609, 0.0516]]}}, "values": {"volume_Å3_per_atom": 41.58, "density_g_per_cm3": 4.63, "formation_energy_eV_per_atom": -1.032, "band_gap_eV": 2.43, "least_direct_gap_eV": 2.43, "magnetic_order": "none"}, "measured": ["Measured at an unlisted temperature: a = 10.174 Å, b = 11.653 Å and c = 14.362 Å (Jiang et al., RSC Advances, 2023; COD 7246300). The relaxed volume is 2.3% smaller. In the measured cell, the relaxed fractional coordinates put every atom within 0.09 Å of its measured place."], "notes_on_the_results": {"notes": ["Relaxed Cs₃Cu₂I₅: space group Pnma, 40 atoms in the primitive cell, 41.58 Å³ per atom, 4.63 g/cm³", "Neighbours: Cs1 has 8 I at 3.70 to 3.92 Å and 1 Cu at 3.81 Å [CsI₈ triangular dodecahedron]. Cs2 has 9 I at 3.85 to 4.25 Å and 2 Cu at 3.89 and 4.12 Å. Cu1 has 1 Cu at 2.49 Å and 4 I (1 at 2.57, 1 at 2.58 and 2 at 2.79 Å) [CuI₄ tetrahedron, angles 104 to 121°]. Cu2 has 1 Cu at 2.49 Å and 4 I (1 at 2.52, 2 at 2.57 and 1 at 3.45 Å) [CuI₄, with angles of 88, 105, 119 and 120°]. I1 has 1 Cu at 2.52 Å and 5 Cs (1 at 3.70, 2 at 3.87 and 2 at 4.04 Å). I2 has 1 Cu at 2.57 Å and 6 Cs at 3.77 to 4.25 Å. I3 has 2 Cu at 2.58 and 3.45 Å (46° apart) and 5 Cs (1 at 3.82, 2 at 3.85 and 2 at 3.95 Å). I4 has 2 Cu at 2.57 and 2.79 Å (55° apart) and 5 Cs at 3.72 to 4.20 Å.", "Formation energy: −1.032 eV per atom, from bcc Cs (space group Im-3m), fcc Cu (space group Fm-3m) and solid I₂ (space group Cmce).", "Magnetism: no moments survive from a start with parallel spins.", "Band gap (rev-vdW-DF2): 2.43 eV, direct, at Γ. Spin–orbit coupling, which is left out, may narrow this gap. In our tests on 207 iodides, pooled over methods from PBE and r²SCAN to hybrids and G₀W₀, it took 0.2 eV off the gap in the median, and up to 0.5."]}, "run_times": {"this_calculation": ["The learned potential PET-MAD, first guess at the structure, which DFT may not use (40 atoms): 18 s on 4 vCPUs (AMD EPYC).", "VASP, rev-vdW-DF2 single point (40 atoms, 4 k-points, spin-polarised, light settings): 7.2 min on 32 vCPUs (Intel Xeon).", "The learned potential PET-OMat, finite-difference Hessian to precondition DFT's relaxation, 2 runs (40 atoms): 12 to 18 s each on 4 vCPUs.", "VASP, rev-vdW-DF2 relaxation, 2 runs (40 atoms): 24 min (4 k-points, 6 steps) and 25 min (3×3×3 k-mesh, 3 steps) on 32 vCPUs (AMD EPYC).", "VASP, rev-vdW-DF2 single point with band energies (40 atoms, 8 k-points, bands at 47 k-points): 28 min on 32 vCPUs (AMD EPYC).", "Together these used 45 vCPU-hours."]}}